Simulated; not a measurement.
{"formula": "C9H10ClN3O5Ru", "space_group": "P-1", "property": "spin–orbit splittings at the band edges", "method": {"name": "r²SCAN with spin–orbit coupling", "program": "dft", "known_error": "In our tests on 11 semiconductors with no atom heavier than tellurium, r²SCAN's split-off energies were typically 5% under the measured ones (in Carrier and Wei, arXiv:cond-mat/0403409), while its gaps are usually too narrow, and its spin splittings have had only one test against measurement (Sakano et al., arXiv:1205.3005)."}, "notes": ["The bands, and so the gap, were made self-consistent with spin–orbit coupling, with no atom moved.", "The crystal has an inversion, which with time reversal keeps every level twofold, so no band's spins are split.", "Coordinates of k are in the reciprocal axes of the conventional cell.", "The remaining notes are on the crystal's structure and ground state.", "In a crystal of molecules, the gap in r²SCAN+rVV10 was typically 35 to 45% narrower than by G₀W₀ in our tests."], "structure": {"cell": {"a": 6.824, "b": 7.614, "c": 13.694, "alpha": 75.23, "beta": 90.72, "gamma": 65.28}, "sites": [["Ru", "2i", 0.1848, 0.2892, 0.2524], ["C", "2i", 0.0434, 0.7862, 0.4171], ["C", "2i", 0.0691, 0.2926, 0.1285], ["C", "2i", 0.0865, 0.8837, 0.6335], ["C", "2i", 0.1883, 0.561, 0.1874], ["C", "2i", 0.1926, 0.8394, 0.3673], ["C", "2i", 0.2147, 0.6719, 0.6518], ["C", "2i", 0.36, 0.7559, 0.0952], ["C", "2i", 0.4629, 0.1502, 0.2213], ["C", "2i", 0.4374, 0.2876, 0.9554], ["O", "2i", 0.002, 0.2878, 0.0525], ["O", "2i", 0.035, 0.7234, 0.185], ["O", "2i", 0.2396, 0.3601, 0.7172], ["O", "2i", 0.3647, 0.5602, 0.1459], ["O", "2i", 0.367, 0.9315, 0.7997], ["N", "2i", 0.1101, 0.0445, 0.3362], ["N", "2i", 0.1305, 0.0378, 0.584], ["N", "2i", 0.1281, 0.5609, 0.7016], ["H", "2i", 0.0464, 0.641, 0.4509], ["H", "2i", 0.1416, 0.3052, 0.7579], ["H", "2i", 0.2114, 0.8447, 0.041], ["H", "2i", 0.2666, 0.0268, 0.5512], ["H", "2i", 0.3552, 0.8331, 0.153], ["H", "2i", 0.292, 0.3705, 0.8993], ["H", "2i", 0.3505, 0.7443, 0.3518], ["H", "2i", 0.3712, 0.6097, 0.625], ["H", "2i", 0.4309, 0.3746, 1.0084], ["H", "2i", 0.4351, 0.1467, 0.998], ["Cl", "2i", 0.3355, 0.2793, 0.419]], "relaxed_in": "r²SCAN+rVV10", "starting_structure": "a measured one from the Crystallography Open Database"}, "values": {"r²SCAN_gap_without_the_coupling_eV": 2.74, "r²SCAN_gap_with_the_coupling_eV": 2.74, "valence_top_at": "zone-boundary point k = (0, 0.5, 0.5)", "conduction_bottom_at": "near k = (0.25, 0.38, 0.12)", "valence_spin_splitting_meV": 0, "valence_spin_splitting_coefficient_α_eV_Å": 0, "conduction_spin_splitting_meV": 0, "conduction_spin_splitting_coefficient_α_eV_Å": 0}, "ground_state": {"method": "r²SCAN+rVV10", "program": "dft", "energy_above_hull_meV_per_atom": 245, "magnetic_order": "none"}, "notes_on_the_results": {"notes": ["Without the coupling, neither edge is a threefold level that lies clear of the other bands, so no split-off energy is given."]}, "run_times": {"this_property": ["r²SCAN single point, 2 runs (58 atoms): 9 s (18 k-points) and 44 s (80 k-points) on 16 vCPUs (Intel Xeon).", "r²SCAN single point with band energies, 2 runs (58 atoms, 18 k-points): 42 s (bands at 62 k-points) and 75 s (bands at 90 k-points) on 16 vCPUs (Intel Xeon).", "r²SCAN+SOC single point with band energies (58 atoms, 18 k-points, with a search for the band edges over many further k-points): 41 s on 16 vCPUs (Intel Xeon).", "Together these used 56 vCPU-minutes."]}}